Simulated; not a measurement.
{"formula": "SmPdTl", "space_group": "P-62m", "property": "phonon-limited electrical resistivity", "method": {"name": "Harmonic phonons and their coupling to the electrons by linear response in r²SCAN, without spin–orbit coupling, and then the Boltzmann equation, whose result our own script scales to the converged plasma energy", "program": "our DFT code", "known_error": "In our tests it gave 0.35 to 1.6 times the measured resistivities of 37 compounds, and typically 0.85 times, but no crystal in those tests has 4f moments."}, "notes": ["The mesh of phonons stands for a supercell 12 Å wide. The electrons' smearing of 0.4 eV, with which the phonons were calculated, can hide a weak charge-density wave. For the sums over the Fermi surface, the phonons and their coupling were interpolated onto a much denser mesh.", "The resistivity that is given without an axis is the inverse of the conductivity's mean over directions, the mean free path is a mean too, and the plasma energy a root mean square.", "The 4f moments of Sm, which would scatter the carriers too, are left out. Spin–orbit coupling is left out, which may matter with Tl.", "In our tests on 20 superconductors, λ in r²SCAN was typically 1.5 times the value inferred from experiment.", "The remaining notes are on the crystal's structure and ground state.", "Sm is calculated as trivalent, with its 4f electrons held in the core, so their moment and levels are left out. Its PAW file is pslibrary's, regenerated with an added f projector that was set by agreement with VASP.", "The ground state's values with spin–orbit coupling are our DFT code's without it, plus the changes that VASP finds in r²SCAN, since our DFT code can't add it with our PAW files that hold 4f electrons in the core."], "caution": "Some of these results are doubtful; see the notes after them.", "values": {"resistivity_300K_microohm_cm": 53, "resistivity_by_axis_300K_microohm_cm": {"a": 77, "c": 32}, "resistivity_rise_300K_percent_per_K": 0.34, "resistivity_77K_microohm_cm": 11, "resistivity_of_8nm_wire_along_best_of_three_axes_300K_microohm_cm": 37, "current_weighted_mean_free_path_300K_nm": 4.7, "drude_lifetime_300K_fs": 8.0, "electronic_thermal_conductivity_by_wiedemann_franz_300K_W_per_m_K": 14, "plasma_energy_eV": 3.4, "plasma_energy_by_axis_eV": {"a": 2.8, "c": 4.5}, "root_mean_square_fermi_speed_1e6_m_per_s": 0.41, "states_of_both_spins_at_fermi_level_per_eV_per_atom": 0.62, "electron_phonon_coupling_lambda": 0.5, "transport_electron_phonon_coupling": 0.51, "phonon_energy_below_which_half_of_the_transport_coupling_lies_meV": 9.3, "phonon_energy_below_which_half_of_the_resistivity_at_77K_lies_meV": 8.6}, "structure": {"cell": {"a": 7.872, "c": 3.838}, "sites": [["Sm", "3f", 0.4032, 0, 0], ["Pd", "1a", 0, 0, 0], ["Pd", "2d", "1/3", "2/3", 0.5], ["Tl", "3g", 0.7338, 0, 0.5]], "relaxed_in": "r²SCAN", "starting_structure": "a measured one from the Crystallography Open Database"}, "ground_state": {"method": "r²SCAN", "program": "our DFT code", "energy_above_hull_meV_per_atom": 0, "magnetic_order_without_4f_moments": "none"}, "notes_on_the_results": {"notes": ["In μΩ cm, the resistivity is 1207 times the transport coupling, λ_tr, over the square of the plasma energy in eV, times 0.99 for how fully 300 K excites the phonons, and times 1.01 for the rest: the current favours the states that scatter least, and the bands change within kT of the Fermi level. The rise with temperature and the value at 77 K are by Ziman's formula, which at 77 K lay 10 to 80% above the full Boltzmann equation in our tests.", "The wire is a square one along c, the best of three directions at right angles, whose walls scatter every electron diffusely. Wires in other directions may differ: in our two tests on cubic metals, they gave up to 7% more in NiAl, and about twice as much in ReO₃.", "The mean free path isn't scaled to the converged plasma energy, and its convergence with the mesh for the Fermi surface wasn't checked. With an eighth of the points on the mesh for the Fermi surface, the resistivity comes out within 1%, and the wire's differs by 2%. The full mesh's density of states is within 3% of the converged one. The phonons' own mesh wasn't refined. At q = (0, 0, 0.5) and q = (0.5, 0, 0.5) in the reciprocal axes of the cell that is given, where a distortion would double the primitive cell, the phonons are merely interpolated, so an instability there could be missed.", "The remaining notes are on the crystal's structure and ground state.", "Learned potentials relaxed some other structures of this formula and put them higher, and DFT didn't calculate them, so one may still be lower."]}, "run_times": {"this_property": ["Our DFT code, r²SCAN single point, 2 runs (9 atoms): 11 s (54 k-points) and 43 s (637 k-points) on 4 vCPUs (Intel Xeon).", "Our DFT code, r²SCAN relaxation (9 atoms, 250 k-points, 2 steps): 32 s on 4 vCPUs (Intel Xeon).", "Our DFT code, r²SCAN DFPT electron–phonon coupling with its ground state, Boltzmann resistivity and Eliashberg equations (9 atoms, 324 k-points, 12-point q-mesh, 6,144-point fine k- and q-mesh): 17 min on 60 vCPUs (Intel Xeon).", "Together these used 18 vCPU-hours."]}}